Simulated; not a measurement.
{"formula": "MgZn3S4", "space_group": "P-43m", "property": "point defect", "of": {"defect": "Zn on S's site"}, "method": {"name": "DD-RSH-CAM supercell at one k-point, with the atoms held where r²SCAN left them after a search in PBEsol, and corrected for its size", "program": "VASP 6.6.1, with our DFT code for the band gap and the permittivities, and pydefect 0.10.1 for the correction", "known_error": "This sort of defect wasn't checked systematically, but donors' levels deeper than 0.1 eV were 0.4 eV from measured ones on average, and anion vacancies' 0.2 eV."}, "notes": ["Only the nearest neighbours are listed, so longer bonds may be left out.", "The remaining notes are on the crystal's structure and ground state.", "The gap in r²SCAN is typically 20 to 30% too narrow, by our tests."], "caution": "Some of these results are doubtful; see the notes after them.", "values": {"host_band_gap_eV": 4.37, "stable_charges": [4, 2, 1, 0, -1, -2], "further_charges_may_be_stable": true, "transition_levels": [{"charges": "+4/+2", "above_valence_band_eV": 0.83, "below_conduction_band_eV": 3.54}, {"charges": "+2/+1", "above_valence_band_eV": 2.61, "below_conduction_band_eV": 1.75}, {"charges": "+1/0", "above_valence_band_eV": 2.64, "below_conduction_band_eV": 1.72}, {"charges": "0/-1", "above_valence_band_eV": 3.79, "below_conduction_band_eV": 0.58}, {"charges": "-1/-2", "above_valence_band_eV": 4.32, "below_conduction_band_eV": 0.04}]}, "structure": {"cell": {"a": 5.458}, "sites": [["Mg", "1a", 0, 0, 0], ["Zn", "3c", 0, 0.5, 0.5], ["S", "4e", 0.2562, 0.2562, 0.2562]], "relaxed_in": "r²SCAN", "starting_structure": "a calculated one from the Materials Project"}, "ground_state": {"method": "r²SCAN", "program": "our DFT code", "energy_above_hull_meV_per_atom": 19, "magnetic_order": "none"}, "notes_on_the_results": {"notes": ["Charges from +4 to −4 were calculated, in a supercell of 48 atoms whose images lie 9.5 Å apart. There, at one mean-value k-point, away from Γ, VASP relaxed 32 defect structures with PBEsol, and then, with r²SCAN, the best at each charge that the defect held. A relaxation stops, often at its first step in the second functional, once it is predicted to gain under 4 meV more in the first or 8 meV in the second, and that gain is counted. One that runs out of steps may have up to 50 meV left. The size correction (after Kumagai and Oba) uses a static permittivity of 8.0.", "VASP then ran DD-RSH-CAM on seven of the defect's structures and on the perfect cell, with the atoms held. Those are the states that were stable in r²SCAN or might become so, and the hybrid hasn't tested any other charge. The valence-band top is the perfect cell's highest level, moved by r²SCAN's step from its k-point to the true top, and the gap of 4.4 eV is DD-RSH-CAM's by our DFT code. DD-RSH-CAM's share of exact exchange falls from 100% at short range to 20% at long range, which is the inverse of the crystal's electronic permittivity, and is half way between at 0.4 Å.", "As the Fermi level rises through the gap, the defect's charge goes from +4 to +2, then +1, then 0, then −1, then −2. (+4/+2) lies 0.83 eV above the valence-band top and 3.54 eV below the conduction-band bottom. It takes more than one electron at once, but there the charge +3 lies 0.08 eV higher, so near that a negative U isn't shown. (+2/+1) lies 2.61 eV above the valence-band top and 1.75 eV below the conduction-band bottom. (+1/0) lies 2.64 eV above the valence-band top and 1.72 eV below the conduction-band bottom. (0/−1) lies 3.79 eV above the valence-band top and 0.58 eV below the conduction-band bottom. (−1/−2) lies 4.32 eV above the valence-band top and 0.04 eV below the conduction-band bottom.", "Counting from the valence-band top, the study from r²SCAN's energies, in HSE06's gap of 3.6 eV, has (+4/+2) at 0.29 eV; (+2/+1) at 1.88 eV; (+1/0) at 2.07 eV; (0/−1) at 3.07 eV. That puts (+4/+2) 3.28 eV, (+2/+1) 1.69 eV, (+1/0) 1.50 eV and (0/−1) 0.50 eV below HSE06's conduction-band bottom.", "At a charge of −2, it has 3 Zn at 2.27 to 2.33 Å and 1 Mg at 2.51 Å, where S had 3 Zn at 2.34 Å and 1 Mg at 2.42 Å, and lies 0.5 Å off the site. At a charge of −1, with one unpaired electron and 68% of the atoms' spin on three Zn, it has 3 Zn at 2.34 to 2.39 Å, 1 Mg at 2.66 Å and 1 S at 2.78 Å, where S had 3 Zn at 2.34 Å and 1 Mg at 2.42 Å, and lies 0.6 Å off the site, and one Zn atom has moved 1.0 Å off its site. At a charge of 0, it has 3 Zn at 2.32 to 2.48 Å, 1 S at 2.63 Å and 1 Mg at 2.80 Å, where S had 3 Zn at 2.34 Å and 1 Mg at 2.42 Å, and lies 0.7 Å off the site, and one Zn atom has moved 1.0 Å off its site. At a charge of +1, with one unpaired electron and 68% of the atoms' spin on three Zn, it has 3 Zn at 2.46 to 2.77 Å and 1 Mg at 2.90 Å, where S had 3 Zn at 2.34 Å and 1 Mg at 2.42 Å, and lies 0.5 Å off the site. At a charge of +2, it has 3 Zn at 2.64 to 2.68 Å and 3 S at 2.80 Å, where S had 3 Zn at 2.34 Å and 1 Mg at 2.42 Å (of which 1 Mg is now 3.59 Å away), and lies 1.2 Å off the site.", "That near the conduction-band bottom, and at so high a charge, (−1/−2) may not lie in the gap at all, given the error of the correction for the cell's size.", "The charge +1 is stable by only 0.02 eV, which is within this method's error, so it may not be stable at all."]}, "run_times": {"this_property": ["Our DFT code, r²SCAN DFPT permittivity and Born charges with their ground state (8 atoms, 5×5×5 k-mesh, further k-points of its own for the field's response): 17 s on 4 vCPUs (AMD EPYC).", "Our DFT code, RPA@r²SCAN dielectric matrix at one q-point with its ground state (8 atoms, 4 k-points, 678 empty bands, 150 eV screening cutoff): 6 s on 16 vCPUs (AMD EPYC).", "Our DFT code, DD-RSH-CAM single point (8 atoms, 54 k-points): 16 s on 16 vCPUs (AMD EPYC).", "Our DFT code, DD-RSH-CAM's screened stand-in single point with band energies (8 atoms, 54 k-points, bands at 1 k-point): 13 s on 16 vCPUs (AMD EPYC).", "Our DFT code, r²SCAN single point (8 atoms, 54 k-points): 6 s on 4 vCPUs (AMD EPYC).", "Our DFT code, HSE06 single point with band energies (8 atoms, 54 k-points, bands at 1 k-point): 13 s on 16 vCPUs (AMD EPYC).", "Our DFT code, r²SCAN single point with band energies (8 atoms, 108 k-points, bands at 4 k-points): 4 s on 4 vCPUs (AMD EPYC).", "Our DFT code, r²SCAN DFPT Γ-point phonons, permittivity and Born charges with their ground state (8 atoms, 5×5×5 k-mesh, further k-points of its own for the field's response): 27 s on 16 vCPUs (Intel Xeon).", "pydefect, finite-size charge corrections, 43 runs: 2 to 3 s each on 4 vCPUs (Intel Xeon), summing to 96 s.", "Its runs, timed or not, include those on the perfect crystal, and the semilocal search for the defect's structures."]}}